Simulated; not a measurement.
{"material": "amorphous Ge₈Se₆₅Te₂₇", "nominal_atomic_percent": {"Ge": 8.0, "Se": 65.0, "Te": 27.0}, "how_its_cells_were_made": "A learned potential (a NEP) cooled 6 melts of about 100 atoms (starting temperature 1200 K) at 0.7 K/ps, under 0.3 GPa, and another, PET-MAD, annealed them. VASP, in r²SCAN+rVV10 without spin, then relaxed each glass's atoms and volume at 0 K. The melts were cooled under a load, which was chosen to bring six trial glasses near their measured densities. So fast a quench leaves more disorder than a real glass has, and the composition may really crystallise or unmix.", "cells": 5, "density": {"method": "The volume that VASP's r²SCAN+rVV10 gave after the learned potential's quench.", "known_error": "It was about 4% under the measured density in 32 chalcogenide glasses and films.", "g_per_cm3": 4.71}, "thermal_conductivity": {"method": "Calculated by the harmonic theory of Allen and Feldman, in r²SCAN+rVV10 without spin, by our plane-wave PAW DFT code. That relaxed each cell's atoms again at its volume, to 0.003 eV/Å, and found its force constants by perturbation theory, at 300 eV and Γ. They were interpolated to 4×4×4 wavevectors, with the long-ranged forces of the Born charges. Those forces are left out in cell 1, where the filled and empty levels at that k-point, which may be a defect's, lie within 0.5 eV, and the levels there are smeared by 0.05 eV. A mode's diffusivity sums its couplings to the others by the heat flux, and we gave that sum's delta function a Gaussian's standard deviation of 0.32 to 0.33 meV, which is four spacings of the lower half of the modes. The modes have Bose–Einstein statistics, and the structure is frozen at every temperature. Anharmonicity, the long free paths of sound waves, any electrons' heat and a film's interfaces are left out.", "known_error": "It usually reads low, and it failed its check on changes. For about 35 chalcogenide glasses and films at room temperature, it gave a median of about 0.75 of the measured value, and 0.6 to 1.15 for eight in ten. Most bulk selenides read about 0.7, as did Ge₂Sb₂Te₅, the best-measured film, while one laboratory's films and two Te-rich glasses mostly read high. It followed the changes among bulk Ge–Ga–Se glasses, but among like tellurides it did worse than assuming none. Other temperatures are unchecked, and many such glasses soften or crystallise below 600 K.", "numerical_tests": "In tests on about ten chalcogenide cells, another k-point moved the value at 300 K by up to 4%, and the recommended 500 eV by about 1% at most. Leaving out the Born charges' forces lowered it by 2 to 6%. VASP's force constants, with our own sum, gave 7% more in one cell. Twice the atoms moved GeSe₂'s by −1 ± 3%.", "cautions": ["Some of these results are doubtful; see the notes after them."], "at_300_k_w_per_m_k": 0.13, "its_standard_error_over_the_cells": 0.004, "by_cell_at_300_k_w_per_m_k": {"1": 0.13, "2": 0.139, "3": 0.126, "4": 0.136, "5": 0.119}, "thermal_diffusivity_at_300_k_mm2_per_s": 0.105, "by_temperature_w_per_m_k": {"100 K": 0.122, "150 K": 0.127, "200 K": 0.129, "250 K": 0.129, "300 K": 0.13, "400 K": 0.13, "500 K": 0.131, "600 K": 0.131}, "notes_on_the_results": {"cautions": ["In cells 2 and 5, some interpolated modes away from Γ are imaginary, and are left out."]}}, "minimum_thermal_conductivity": {"method": "Cahill and Pohl's formula, for comparison, with the speeds of sound from Voigt's averages of VASP's r²SCAN+rVV10 elastic constants. For those a learned potential proposed how the ions follow a strain.", "known_error": "It reads high. For about 35 chalcogenides, the value at 300 K was a median 1.3 times the measured one, and 1.1 to 2.1 for eight in ten. Such cells' Young's moduli average about 14% under the measured ones, so the speeds are probably a little low.", "longitudinal_and_transverse_speeds_km_per_s": [2.01, 1.07], "at_300_k_w_per_m_k": 0.23, "at_high_temperature_w_per_m_k": 0.23}, "thermodynamics": {"method": "Our harmonic sums over the same r²SCAN+rVV10 modes of our DFT code, at constant volume.", "known_error": "They weren't checked against measurements. They leave out anharmonicity, expansion, the glass transition and the configurational entropy.", "heat_capacity_j_per_g_k": {"100 K": 0.204, "150 K": 0.235, "200 K": 0.249, "250 K": 0.257, "300 K": 0.261, "400 K": 0.266, "500 K": 0.268, "600 K": 0.269}, "vibrational_entropy_at_300_k_j_per_k_and_mole_of_atoms": 45.5, "zero_point_energy_mev_per_atom": 22.8}, "vibrations": {"method": "Our sums over the same harmonic r²SCAN+rVV10 modes and Allen–Feldman diffusivities of our DFT code, with the cells pooled. A participation ratio is 1 where all atoms share a mode's energy equally.", "known_error": "They weren't checked against measurements. In four cells of various glasses, VASP's wavenumbers agreed within about 5 cm⁻¹ (root mean square). So small a cell describes the lowest band poorly, and overstates a localised mode's participation ratio.", "columns": ["per cent of the modes", "their mean diffusivity in mm²/s", "per cent of the conductivity at 300 K", "their mean participation ratio at Γ", "per cent of the infrared intensity at Γ, by the Born charges of cells 2, 3, 4 and 5"], "by_wavenumber_per_cm": {"0 to 20": [4.1, 0.382, 15.3, 0.42, 0.7], "20 to 40": [11.6, 0.241, 27.6, 0.47, 2.6], "40 to 60": [12.8, 0.176, 22.1, 0.47, 4.8], "60 to 80": [11.9, 0.13, 15.1, 0.44, 7.5], "80 to 100": [10.6, 0.089, 9.3, 0.38, 8.3], "100 to 120": [9.0, 0.064, 5.5, 0.31, 8.3], "120 to 140": [5.0, 0.036, 1.7, 0.17, 7.7], "140 to 160": [2.1, 0.017, 0.3, 0.06, 4.3], "160 to 180": [3.1, 0.009, 0.3, 0.05, 6.1], "180 to 200": [6.1, 0.016, 0.9, 0.1, 8.8], "200 to 220": [5.8, 0.012, 0.7, 0.08, 5.9], "220 to 240": [4.9, 0.007, 0.3, 0.06, 4.9], "240 to 260": [4.9, 0.01, 0.4, 0.07, 12.0], "260 to 280": [4.9, 0.01, 0.4, 0.07, 9.1], "280 to 300": [2.5, 0.005, 0.1, 0.06, 6.9], "300 to 320": [0.7, 0.003, 0.0, 0.04, 2.0]}}, "dielectric_response": {"method": "Perturbation theory in r²SCAN+rVV10 by our DFT code, on one shifted k-point, with the ions' part from the harmonic modes at Γ. One soft mode can dominate that part in a cell, so these are medians over cells 2, 3, 4 and 5.", "known_error": "These weren't checked against measurements, and defect levels in a quenched cell's gap can inflate them. In 99 chalcogenide cells the electronic constant was a median 6% above that of a method in VASP, and the static one 9%. In cells 2, 3 and 4, the program warned that the k-points may be too few for this response.", "electronic_dielectric_constant": 9.8, "static_dielectric_constant": 17.6, "mean_born_charges_e": {"Ge": 2.44, "Se": -0.7, "Te": 0.95}}, "notes_on_the_results": {"remarks": ["One melt gave no relaxation. The relaxation stalled."]}, "run_times": ["r²SCAN+rVV10 relaxation, perturbation theory and Allen–Feldman sums in our DFT code (100 atoms): 1,115 s on 16 vCPUs (AMD EPYC).", "r²SCAN+rVV10 relaxation, perturbation theory with a field and Allen–Feldman sums in our DFT code, 4 runs (100 atoms): 1,237 to 2,833 s each on 16 vCPUs (AMD EPYC)."]}